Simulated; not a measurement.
{"formula": "PtSnS", "space_group": "Pca2_1", "property": "quasiparticle band gap", "method": {"name": "G₀W₀ from r²SCAN with the DFT code's correction for the incomplete basis, without phonons or spin–orbit coupling, but for the values that name the coupling", "program": "The DFT code, with the basis correction from", "known_error": "In our tests on 13 compounds of Ru, Pd, Os, Ir or Pt, G₀W₀ from r²SCAN with the basis correction and the self-energy's diagonal alone missed 8 measured band gaps by 0.1 eV on average (by 13% in the median) and by 0.3 at worst, and was too wide in 5 and too narrow in 3. It lay from 0.12 eV below to 0.54 eV above the 5 measured optical gaps, which excitons can lower, and differed from them by 10% in the median. Spin–orbit coupling was included in those tests."}, "notes": ["For the gap with spin–orbit coupling, each band edge is moved as the coupling moves it in r²SCAN.", "Coordinates of k are in the reciprocal axes of the conventional cell."], "caution": "Some of these results are doubtful; see the notes after them.", "values": {"band_gap_eV": 0.89, "gap_type": "indirect", "valence_top_at": "near k = (0, 0.21, 0)", "conduction_bottom_at": "near k = (0.39, 0.5, 0.37)", "least_direct_gap_eV": 1.12, "least_direct_gap_at": "near k = (0, 0.17, 0)", "numerical_error_eV": 0.25, "quasiparticle_weight_at_valence_top": 0.78, "quasiparticle_weight_at_conduction_bottom": 0.78, "gap_between_the_same_states_in_r²SCAN_eV": 0.76, "gap_between_the_same_states_with_bare_exchange_eV": 4.7, "band_gap_with_spin_orbit_eV": 0.89, "least_direct_gap_with_spin_orbit_eV": 1.12}, "structure": {"cell": {"a": 6.165, "b": 6.174, "c": 6.144}, "sites": [["Pt", "4a", 0.0072, 0.2359, 0], ["Sn", "4a", 0.1163, 0.6334, 0.1131], ["S", "4a", 0.1196, 0.1277, 0.3787]], "relaxed_in": "r²SCAN", "starting_structure": "a calculated one from the Open Quantum Materials Database"}, "ground_state": {"method": "r²SCAN", "program": "dft", "energy_above_hull_meV_per_atom": 0, "band_gap_eV": 0.75, "band_gap_with_spin_orbit_eV": 0.76, "magnetic_order": "none"}, "notes_on_the_results": {"notes": ["In r²SCAN the valence-band top is at a point near k = (0.33, 0.33, 0), where G₀W₀'s band is too near its own top to tell which is higher.", "On 54 k-points, with the screening and the empty bands cut off at 100 eV, G₀W₀'s gap is an unconverged 1.18 eV between the final edge states. Extrapolating the mesh, from 32 and 54 points, changes that by −0.03 eV. The DFT code's own correction for the incomplete basis, taken from two further runs on that finer mesh, one without it and one with it and with the program's own choice of bands and screening cutoff, changes it by −0.26 eV. An edge lies between the mesh's points, where the correction is interpolated. The numerical error is about ±0.25 eV, mostly from the basis. The basis's share of that error isn't measured for this crystal, but is taken as 40% of the correction, and at least 0.25 eV.", "The compact d levels of Pt converge very slowly with the basis in GW, so where they form a band edge, the gap rests on the DFT code's correction for that basis, and may be off by a few tenths of an eV. Its accuracy isn't established for Pt, where the error may be larger.", "Spin–orbit coupling changes r²SCAN's gap by under 0.02 eV.", "As is usual, this G₀W₀ takes only the self-energy's diagonal, and linearises the quasiparticle equation. The weights Z are from the runs without the basis correction.", "The DFT code gives the quasiparticle levels and their correction for the basis, and our own scripts extrapolate them in k-points and interpolate them onto a denser mesh of k-points."]}, "run_times": {"this_property": ["G₀W₀@r²SCAN quasiparticle energies with their ground state, 2 runs (12 atoms, 607 bands, 100 eV screening cutoff): 26 s (32 k-points) and 2.6 min (54 k-points) on 16 vCPUs (Intel Xeon).", "r²SCAN single point with band energies, 2 runs (12 atoms, 96 k-points): 20 s (bands at 4 k-points) and 42 s (bands at 20 k-points) on 4 vCPUs (Intel Xeon).", "G₀W₀@r²SCAN quasiparticle energies without the basis correction, with their ground state (12 atoms, 54 k-points, 607 bands, 100 eV screening cutoff): 2.2 min on 4 vCPUs (Intel Xeon).", "G₀W₀@r²SCAN quasiparticle energies with the basis correction, with their ground state (12 atoms, 54 k-points, 394 bands, 100 eV screening cutoff): 2.3 min on 4 vCPUs (Intel Xeon).", "r²SCAN+SOC single point with band energies (12 atoms, 54 k-points, with a search for the band edges over many further k-points): 23 s on 16 vCPUs (Intel Xeon).", "Together these used 76 vCPU-minutes."]}}